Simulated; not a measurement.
{"formula": "Rb2B4O5(OH)4·H2O", "space_group": "P-1", "property": "electric field gradients and quadrupole couplings", "method": {"name": "r²SCAN", "program": "dft", "known_error": "In our tests on 74 crystals, 83 quadrupole couplings of various elements lay typically 10% from the measured ones, and within 25% four times in five, though small ones can be far off."}, "notes": ["The gradients are for atoms at rest. Vzz is the tensor's principal value of largest size. A coupling is the size of eQVzz/h, for the isotope's tabulated quadrupole moment Q (Stone, IAEA, INDC(NDS)-0833, 2021). A site's number counts its element's sites in the structure's order.", "Our tests had no ²H. Where water or a CH₃, NH₃ or NH₄ group turns, a measured coupling is an average, and can be far smaller.", "The remaining notes are on the crystal's structure and ground state.", "The gap in r²SCAN is typically 20 to 30% too narrow, by our tests."], "caution": "Some of these results are doubtful; see the notes after them.", "structure": {"cell": {"a": 7.247, "b": 8.027, "c": 9.154, "alpha": 68.27, "beta": 86.82, "gamma": 74.92}, "sites": [["Rb", "2i", 0.0923, 0.1168, 0.2087], ["Rb", "2i", 0.2027, 0.5889, 0.1954], ["H", "2i", 0.0969, 0.7488, 0.4952], ["H", "2i", 0.3506, 0.6562, 0.8231], ["H", "2i", 0.3697, 0.9235, 0.0568], ["H", "2i", 0.3664, 0.6386, 0.5217], ["H", "2i", 0.4525, 0.2118, 0.3653], ["H", "2i", 0.5031, 0.1015, 0.2489], ["B", "2i", 0.1596, 0.238, 0.5732], ["B", "2i", 0.2729, 0.1171, 0.8502], ["B", "2i", 0.3011, 0.4274, 0.8213], ["B", "2i", 0.4675, 0.2654, 0.6467], ["O", "2i", 0.0218, 0.2755, 0.4579], ["O", "2i", 0.127, 0.1502, 0.7271], ["O", "2i", 0.2223, 0.2835, 0.8979], ["O", "2i", 0.2649, 0.9511, 0.9817], ["O", "2i", 0.2666, 0.5736, 0.8731], ["O", "2i", 0.3224, 0.2925, 0.524], ["O", "2i", 0.3462, 0.746, 0.4221], ["O", "2i", 0.4138, 0.4313, 0.695], ["O", "2i", 0.4644, 0.1014, 0.7839], ["O", "2i", 0.4726, 0.2258, 0.2558]], "relaxed_in": "r²SCAN", "starting_structure": "a guess, made by putting other elements into another crystal's structure, and relaxing or resizing it with learned potentials"}, "values": {"sites": {"Rb1": {"Vzz_1e21_V_per_m2": -2.38, "asymmetry": 0.88, "isotope": "87Rb", "quadrupole_coupling_size_MHz": 7.67, "highest_NQR_line_MHz": 4.3}, "Rb2": {"Vzz_1e21_V_per_m2": 3.04, "asymmetry": 0.96, "isotope": "87Rb", "quadrupole_coupling_size_MHz": 9.81, "highest_NQR_line_MHz": 5.61}, "H1": {"Vzz_1e21_V_per_m2": 3.74, "asymmetry": 0.07, "isotope": "2H", "quadrupole_coupling_size_MHz": 0.259, "highest_NQR_line_MHz": 0.199}, "H2": {"Vzz_1e21_V_per_m2": 3.13, "asymmetry": 0.09, "isotope": "2H", "quadrupole_coupling_size_MHz": 0.216, "highest_NQR_line_MHz": 0.167}, "H3": {"Vzz_1e21_V_per_m2": 3.54, "asymmetry": 0.1, "isotope": "2H", "quadrupole_coupling_size_MHz": 0.245, "highest_NQR_line_MHz": 0.19}, "H4": {"Vzz_1e21_V_per_m2": 3.36, "asymmetry": 0.14, "isotope": "2H", "quadrupole_coupling_size_MHz": 0.232, "highest_NQR_line_MHz": 0.182}, "H5": {"Vzz_1e21_V_per_m2": 3.77, "asymmetry": 0.11, "isotope": "2H", "quadrupole_coupling_size_MHz": 0.26, "highest_NQR_line_MHz": 0.202}, "H6": {"Vzz_1e21_V_per_m2": 3.04, "asymmetry": 0.11, "isotope": "2H", "quadrupole_coupling_size_MHz": 0.21, "highest_NQR_line_MHz": 0.163}, "B1": {"Vzz_1e21_V_per_m2": 2.51, "asymmetry": 0.11, "Vzz_axis": "at 89° to its shortest bond (to O)", "isotope": "11B", "quadrupole_coupling_size_MHz": 2.46, "highest_NQR_line_MHz": 1.23}, "B2": {"Vzz_1e21_V_per_m2": -0.56, "asymmetry": 0.36, "Vzz_axis": "towards a neighbouring O", "isotope": "11B", "quadrupole_coupling_size_MHz": 0.547, "highest_NQR_line_MHz": 0.279}, "B3": {"Vzz_1e21_V_per_m2": 2.52, "asymmetry": 0.12, "Vzz_axis": "at 90° to its shortest bond (to O)", "isotope": "11B", "quadrupole_coupling_size_MHz": 2.48, "highest_NQR_line_MHz": 1.24}, "B4": {"Vzz_1e21_V_per_m2": -0.53, "asymmetry": 0.29, "Vzz_axis": "at 31° to its shortest bond (to O)", "isotope": "11B", "quadrupole_coupling_size_MHz": 0.521, "highest_NQR_line_MHz": 0.264}, "O1": {"Vzz_1e21_V_per_m2": 11.2, "asymmetry": 0.4, "isotope": "17O", "quadrupole_coupling_size_MHz": 6.92, "highest_NQR_line_MHz": 2.01}, "O2": {"Vzz_1e21_V_per_m2": 7.96, "asymmetry": 0.07, "isotope": "17O", "quadrupole_coupling_size_MHz": 4.93, "highest_NQR_line_MHz": 1.48}, "O3": {"Vzz_1e21_V_per_m2": 7.87, "asymmetry": 0.18, "isotope": "17O", "quadrupole_coupling_size_MHz": 4.87, "highest_NQR_line_MHz": 1.45}, "O4": {"Vzz_1e21_V_per_m2": 11.9, "asymmetry": 0.89, "isotope": "17O", "quadrupole_coupling_size_MHz": 7.37, "highest_NQR_line_MHz": 1.99}, "O5": {"Vzz_1e21_V_per_m2": 10.2, "asymmetry": 0.44, "isotope": "17O", "quadrupole_coupling_size_MHz": 6.31, "highest_NQR_line_MHz": 1.83}, "O6": {"Vzz_1e21_V_per_m2": 7.62, "asymmetry": 0.27, "isotope": "17O", "quadrupole_coupling_size_MHz": 4.72, "highest_NQR_line_MHz": 1.4}, "O7": {"Vzz_1e21_V_per_m2": -11.4, "asymmetry": 0.94, "isotope": "17O", "quadrupole_coupling_size_MHz": 7.08, "highest_NQR_line_MHz": 1.89}, "O8": {"Vzz_1e21_V_per_m2": 7.9, "asymmetry": 0.26, "isotope": "17O", "quadrupole_coupling_size_MHz": 4.89, "highest_NQR_line_MHz": 1.45}, "O9": {"Vzz_1e21_V_per_m2": 7.27, "asymmetry": 0.97, "isotope": "17O", "quadrupole_coupling_size_MHz": 4.5, "highest_NQR_line_MHz": 1.2}, "O10": {"Vzz_1e21_V_per_m2": -12.5, "asymmetry": 0.91, "isotope": "17O", "quadrupole_coupling_size_MHz": 7.76, "highest_NQR_line_MHz": 2.08}}}, "ground_state": {"method": "r²SCAN", "program": "dft", "energy_above_hull_meV_per_atom": 0, "magnetic_order": "none"}, "notes_on_the_results": {"notes": ["By Löwdin's projections, B1's p orbital along the axis of Vzz holds 0.55 electrons, and the two across it 0.61 each on average; B2's p orbital along the axis of Vzz holds 0.58 electrons, and the two across it 0.58 each on average; B3's p orbital along the axis of Vzz holds 0.54 electrons, and the two across it 0.61 each on average. These counts move charge from anions to cations, so they compare only between sites with like neighbours, and to about 0.03 electron. In our tests an imbalance of under 0.2 electron followed the gradient poorly.", "Where the asymmetry is near 1, Vzz's sign and axis say little."]}, "run_times": {"this_property": ["r²SCAN single point with electric field gradients (44 atoms, 100 k-points): 17 s on 16 vCPUs (Intel Xeon).", "r²SCAN single point (44 atoms, 100 k-points): 44 s on 16 vCPUs (Intel Xeon).", "Together these used 16 vCPU-minutes."]}}